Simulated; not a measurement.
{"formula": "CuGa2AsSe2", "space_group": "I-4m2", "property": "point defect", "of": {"defect": "Cu vacancy"}, "method": {"name": "r²SCAN supercell at one k-point, searched from several starting structures in PBEsol, corrected for its size, and set against HSE06's band edges", "program": "VASP 6.6.1, with our DFT code for the band edges and the permittivity, and pydefect 0.10.1 for the correction", "known_error": "This sort of defect wasn't checked systematically, but donors' levels deeper than 0.1 eV were 0.4 eV from measured ones on average, and anion vacancies' 0.6 eV; formation energies were 0.5 eV off for Schottky and Frenkel pairs, nearly all in halides, and a like calculation of neutral oxygen vacancies was 0.8 eV off."}, "notes": ["The remaining notes are on the crystal's structure and ground state.", "r²SCAN puts Cu's and Ag's filled d levels too high, so such a compound's gap is typically 0.6 to 1.1 eV too narrow, and can close."], "caution": "Some of these results are doubtful; see the notes after them.", "structure": {"cell": {"a": 3.963, "c": 16.921}, "sites": [["Cu", "2a", 0, 0, 0], ["Ga", "4e", 0, 0, 0.3337], ["As", "2c", 0, 0.5, 0.25], ["Se", "4f", 0, 0.5, 0.5803]], "relaxed_in": "r²SCAN", "starting_structure": "a calculated one, made by putting other elements into a structure from the Materials Project or the Crystallography Open Database and relaxing it with the learned potential PET-OMat"}, "values": {"host_band_gap_eV": 0.89, "stable_charges": [0, -1], "transition_levels": [{"charges": "0/-1", "above_valence_band_eV": 0.05, "below_conduction_band_eV": 0.83, "kind": "shallow acceptor"}], "formation_energy_with_fermi_level_at_valence_band_top_eV": {"0": 0.58, "-1": 0.63}, "formation_energy_with_fermi_level_in_mid_gap_eV": 0.18, "growth_for_these_energies": {"favours_the_defect": "most", "chemical_potentials_from_elements_at_0_K_eV": {"Cu": -0.26}, "in_equilibrium_with": ["the phases into which the crystal would decompose, in its place", "elemental As", "solid GaAs from the Materials Project", "solid Ga₂Se₃ from the Materials Project"]}, "opposite_growth": {"chemical_potentials_from_elements_at_0_K_eV": {"Cu": 0.0}, "in_equilibrium_with": ["the phases into which the crystal would decompose, in its place", "elemental Cu"], "adds_to_formation_energy_eV": 0.26}}, "ground_state": {"method": "r²SCAN", "program": "our DFT code", "energy_above_hull_meV_per_atom": 12, "magnetic_order": "none"}, "notes_on_the_results": {"notes": ["Charges from +1 to −1 were calculated, in a supercell of 54 atoms whose images lie 11.9 Å apart. There, at one mean-value k-point, away from Γ, VASP relaxed six defect structures with PBEsol, and then, with r²SCAN, the best at each charge that the defect held. A relaxation stops, often at its first step in the second functional, once it is predicted to gain under 4 meV more in the first or 8 meV in the second, and that gain is counted. One that runs out of steps may have up to 50 meV left. The size correction (after Kumagai and Oba) uses a static permittivity of 11.2 to 12.2 by axis, from our DFT code's perturbation theory with r²SCAN. That functional gives this crystal a direct gap of only 0.19 eV, so the permittivity is a rough one, from a coarse k-mesh that avoids the points of high symmetry.", "Aligned by the mean electrostatic potential, HSE06's valence-band top lies 0.51 eV below r²SCAN's, and its conduction-band bottom 0.19 eV above r²SCAN's, whose gap is 0.19 eV with the supercell's settings. Unless it is said below, a deep level stays put while those edges move, so its depth changes by that edge's shift.", "The level (0/−1) is shallow: no deeper state of its hole was found by a search that began in PBEsol, and a hydrogen-like model with a calculated band mass of 0.53 free-electron masses binds it by roughly 0.051 eV.", "At a charge of −1, its 4 nearest Se (at first 2.40 Å away) move about 0.05 Å inwards.", "These energies put the crystal 12 meV per atom above its competing phases of other formulas, which is within the functional's error, so it is taken as level with them, which narrows the chemical potentials' range or fixes them.", "With the Fermi level less than 0.26 eV below the conduction-band bottom its energy is below zero, so it would form until it had pushed the Fermi level back."]}, "run_times": {"this_property": ["Our DFT code, r²SCAN single point (6 atoms, 64 k-points): 6 s on 4 vCPUs (AMD EPYC).", "Our DFT code, HSE06 single point with band energies, 2 runs (6 atoms, 147 k-points): 45 s (bands at 1 k-point) and 72 s (bands at 3 k-points) on 16 vCPUs (AMD EPYC).", "Our DFT code, HSE06 single point (6 atoms, 147 k-points): 40 s on 16 vCPUs (AMD EPYC).", "Our DFT code, r²SCAN single point with band energies (6 atoms, 144 k-points, bands at 4 k-points): 8 s on 4 vCPUs (AMD EPYC).", "Our DFT code, r²SCAN DFPT permittivity and Born charges with their ground state (6 atoms, 64 k-points): 4.4 min on 4 vCPUs (AMD EPYC).", "Our DFT code, r²SCAN DFPT Γ-point phonons with their ground state (6 atoms, 64 k-points): 14 min on 4 vCPUs (AMD EPYC).", "pydefect, finite-size charge corrections, 5 runs: 2 to 3 s each on 4 vCPUs, summing to 11 s.", "Its runs, timed or not, include those on the perfect crystal, and any on an element, but not those behind its hull of competing phases."]}}